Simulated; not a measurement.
{"formula": "Mg5Au2Ge", "space_group": "Pbam", "property": "orbital make-up of the electronic states", "method": {"name": "r²SCAN, with Löwdin's projections of the states", "program": "our DFT code", "known_error": "In our tests on 61 crystals, our DFT code and VASP agreed within 0.05 eV on a centre and 1 point on a share nine times in ten, but another choice of orbitals often changes a share by 10 to 60% of itself, and typically moves a centre by 0.1 eV, or by 0.3 for an early metal's d and 0.7 for a metal's p."}, "notes": ["Our DFT code projects the states on free atoms' orbitals, made orthogonal by Löwdin's method, and our own script averages over energy, so counts and shares are approximate.", "A shell's centre is the mean energy of the middle 80% of its filled states, over all its element's atoms, and its marks are the means around their 10% and 90% points. Its count includes its share of the bonds, so a formally empty shell has one too.", "Energies are from the Fermi level, and states are counted down to −12 eV, or −17 for Ge 4s and Ge 4p. A shell may have gaps between its marks, so its centre is a mean and needn't be a level. Weight in a distant band can pull a mark far out, and the centre too.", "Densities of states are of both spins, and are converged to about 5%, except beside narrow peaks and in dips. Those at the Fermi level are averaged over about 0.1 eV, so beside a steep edge they take in its tail.", "These states are calculated without spin–orbit coupling, which would split Au 5d."], "caution": "Some of these results are doubtful; see the notes after them.", "structure": {"cell": {"a": 6.344, "b": 11.209, "c": 4.345}, "sites": [["Mg", "2a", 0, 0, 0], ["Mg", "4g", 0.1484, 0.2744, 0], ["Mg", "4h", 0.1684, 0.6001, 0.5], ["Au", "4h", 0.0807, 0.8432, 0.5], ["Ge", "2c", 0, 0.5, 0]], "relaxed_in": "r²SCAN", "starting_structure": "a calculated one from the Alexandria database"}, "values": {"filled_shells": {"Au 5d": {"electrons_per_atom": 9.8, "centre_eV": -5.04, "lower_mark_eV": -5.5, "upper_mark_eV": -4.3}, "Ge 4s": {"electrons_per_atom": 1.8, "centre_eV": -8.58, "lower_mark_eV": -9.7, "upper_mark_eV": -3.9}, "Ge 4p": {"electrons_per_atom": 4.3, "centre_eV": -2.52, "lower_mark_eV": -5.2, "upper_mark_eV": -0.7}}, "states_at_the_fermi_level_per_eV_per_atom": 0.28, "mean_states_per_eV_per_atom_in_ranges_from_the_fermi_level": {"−1.5 to 0 eV": 0.32, "−0.3 to 0 eV": 0.3, "0 to 0.3 eV": 0.26, "0 to 1.5 eV": 0.28}, "shares_at_the_fermi_level_percent": {"Ge 4p": 25, "Au 5d": 3, "Ge 4s": 1, "the rest": 71}, "states_at_the_fermi_level_per_eV_per_atom_of_its_element": {"Au 5d": 0.034, "Ge 4s": 0.031, "Ge 4p": 0.55}}, "ground_state": {"method": "r²SCAN", "program": "our DFT code", "energy_above_hull_meV_per_atom": 77, "magnetic_order": "none"}, "notes_on_the_results": {"notes": ["Within 1.5 eV of the Fermi level the density of states, per eV and atom and averaged over about 0.1 eV, is highest (0.37) at −1.05 eV. Within 1.5 eV of the Fermi level it is lowest (0.23) at +0.75 eV.", "The rest of the states lies in shells that aren't named, such as most elements' outer s, or in no orbital, as between the atoms. At the Fermi level it is so large that the named shells are a poor description. Most metals' empty p shells aren't projected on, so their neighbours' counts and shares take in part of that weight."]}, "run_times": {"this_property": ["Our DFT code, r²SCAN single point with density of states (16 atoms, 192 k-points, 990-point k-mesh for the density of states): 2.0 min on 16 vCPUs (Intel Xeon)."]}}